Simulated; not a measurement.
{"formula": "IrP3O9", "space_group": "P-1", "property": "point defect", "of": {"defect": "O vacancy", "site": ["O", "2i", 0.3297, 0.8779, 0.0689]}, "method": {"name": "HSE06 supercell at one k-point, with the atoms held where r²SCAN left them after a search in PBEsol, and corrected for its size", "program": "VASP 6.6.1, with our DFT code for the band gap and the permittivities, and pydefect 0.10.1 for the correction", "known_error": "Seven anion vacancies' levels were 0.5 eV from measured ones on average."}, "notes": ["Charges from +2 to −2 were calculated, in a supercell of 104 atoms whose images lie 11.7 Å apart. There, at one mean-value k-point, away from Γ, VASP relaxed ten defect structures with PBEsol, and then, with r²SCAN, the best at each charge that the defect held. A relaxation stops, often at its first step in the second functional, once it is predicted to gain under 4 meV more in the first or 8 meV in the second, and that gain is counted. One that runs out of steps may have up to 50 meV left. The size correction (after Kumagai and Oba) uses a static permittivity of 4.5 to 4.6 by axis. Of three sites it is on the one that is lowest at a charge of +2, by 0.10 and 1.14 eV in PBEsol. Its other charges were started only there, and on another site its levels may differ. Of the nine sites that O has, only three were calculated.", "The remaining notes are on the crystal's structure and ground state.", "In our tests on compounds of Rh, Ir, Pd, Pt or Au with oxygen or a halogen, the gap in r²SCAN was typically 30 to 50% narrower than HSE06's, which may itself be too wide.", "With spin–orbit coupling a gap in r²SCAN is usually too narrow, so it needn't be nearer the real one than the gap without."], "caution": "Some of these results are doubtful; see the notes after them.", "values": {"host_band_gap_eV": 4.24, "stable_charges": [0, -1], "further_charges_may_be_stable": true, "transition_levels": [{"charges": "0/-1", "above_valence_band_eV": 3.17, "below_conduction_band_eV": 1.06}]}, "structure": {"cell": {"a": 5.012, "b": 7.053, "c": 10.382, "alpha": 98.48, "beta": 92.13, "gamma": 92.15}, "sites": [["Ir", "1a", 0, 0, 0], ["Ir", "1g", 0, 0.5, 0.5], ["P", "2i", 0.2363, 0.3076, 0.2303], ["P", "2i", 0.4767, 0.0478, 0.8202], ["P", "2i", 0.4997, 0.3349, 0.6411], ["O", "2i", 0.0858, 0.2925, 0.3505], ["O", "2i", 0.0904, 0.2688, 0.1003], ["O", "2i", 0.1873, 0.0789, 0.8429], ["O", "2i", 0.2042, 0.3538, 0.6254], ["O", "2i", 0.3297, 0.8779, 0.0689], ["O", "2i", 0.3385, 0.6613, 0.4769], ["O", "2i", 0.3807, 0.5133, 0.2387], ["O", "2i", 0.452, 0.8608, 0.3062], ["O", "2i", 0.485, 0.1721, 0.2305]], "relaxed_in": "r²SCAN", "starting_structure": "a calculated one from the Materials Project"}, "ground_state": {"method": "r²SCAN", "program": "our DFT code", "energy_above_hull_meV_per_atom": 0, "magnetic_order": "none"}, "notes_on_the_results": {"notes": ["VASP then ran HSE06 on three of the defect's structures and on the perfect cell, with the atoms held. Those are the states that were stable in r²SCAN or might become so, and the hybrid hasn't tested any other charge. The valence-band top is the perfect cell's highest level, moved by r²SCAN's step from its k-point to the true top, and the gap of 4.2 eV is HSE06's by our DFT code. These values leave out spin–orbit coupling, which narrows the ground state's gap by 0.15 eV.", "As the Fermi level rises through the gap, the defect's charge goes from 0 to −1. (0/−1) lies 3.17 eV above the valence-band top and 1.06 eV below the conduction-band bottom. No positive state was found to be stable in the gap.", "Counting from the valence-band top, the study from r²SCAN's energies, in the same gap, has (0/−1) at 3.10 eV.", "At a charge of 0, its nearest P (at first 1.50 Å away) moves about 0.5 Å inwards. At a charge of −1, with one unpaired electron and 83% of the atoms' spin on one Ir, its nearest P (at first 1.50 Å away) moves about 0.4 Å inwards.", "The study in r²SCAN has these doubts, which the hybrid hasn't tested. At a charge of +2, the P that has lost its O may regain a fourth bond by sharing an anion from nearby. Two thirds of such vacancies relaxed to that form in our runs, but no starting structure had it, and this one may have missed it. Of eight that missed it and were repeated in a larger supercell, two reached it there, in zircon-type YVO₄ and ScVO₄, and their energies fell by 1.7 and 1.0 eV. So here the energy at +2 may be too high, and a level too low or missing.", "In the study in r²SCAN, the last electron at a charge of −1 is bound hardly more deeply, if at all, than one that traps itself in the perfect crystal, which gains 1.13 eV with its self-interaction avoided. So it may belong or pass to the host, and that charge may not be stable. In such a compound of Ir, HSE06's gap may be too wide as well as too narrow, and the levels' depths err with it."]}, "run_times": {"this_property": ["Our DFT code, r²SCAN single point (26 atoms, 30 k-points): 19 s on 4 vCPUs (AMD EPYC).", "Our DFT code, HSE06 single point with band energies (26 atoms, 30 k-points, bands at 6 k-points): 3.2 min on 16 vCPUs (AMD EPYC).", "Our DFT code, r²SCAN single point with band energies (26 atoms, 64 k-points, bands at 4 k-points): 11 s on 16 vCPUs (AMD EPYC).", "Our DFT code, r²SCAN DFPT Γ-point phonons, permittivity and Born charges with their ground state (26 atoms, 48 k-points, further k-points of its own for the field's response): 98 s on 16 vCPUs (AMD EPYC).", "pydefect, finite-size charge corrections, 13 runs: 2 to 4 s each on 4 vCPUs, summing to 31 s.", "Its runs, timed or not, include those on the perfect crystal, and the semilocal search for the defect's structures."]}}